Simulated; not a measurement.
{"formula": "TiW3", "space_group": "Fm-3m", "property": "surface energy and work function", "of": {"face": "(1 1 1)", "termination": "half a plane of Ti, with W at 0.91 Å beneath it as cut"}, "method": {"name": "r²SCAN on a slab", "program": "dft", "known_error": "In our r²SCAN tests, work functions were 0.2 eV too low on average and up to 0.7 (37 faces of 16 crystals), and five elements' mean surface energies within 21% of measurement; compounds' are untested."}, "notes": ["The surface stress is rough: in our test on one face of a metal, it went from 0.8 to 1.9 N/m with the mesh and the thickness.", "The cut leaves half of one plane on each side, and a face that ends in a whole plane can have very different values.", "The cut breaks 40.5 Ti–W (2.74 to 3.16 Å) and 28.9 W–W (2.74 to 3.16 Å) bonds per nm², for the two new faces together.", "The slab is bare and stoichiometric. A learned potential (PET-OMat) chose its cut and starting positions, from which r²SCAN relaxed it. A reconstruction may have been missed, and no other thickness was tried.", "The values leave out spin–orbit coupling."], "caution": "The crystal's structure or ground state is in some doubt; see the notes after the results.", "values": {"surface_energy_J_per_m2": 3.32, "work_function_eV": 3.79, "tensile_surface_stress_averaged_over_directions_N_per_m": 2.0, "outer_atoms_move_out_from_slab_middle_A": {"Ti": -0.21}}, "structure": {"cell": {"a": 6.32}, "sites": [["Ti", "4a", 0, 0, 0], ["W", "4b", 0.5, 0.5, 0.5], ["W", "8c", 0.25, 0.25, 0.25]], "relaxed_in": "r²SCAN", "starting_structure": "an ordered model of a disordered alloy, made by putting other elements into a structure from the Materials Project or the Crystallography Open Database and relaxing it with the learned potential PET-OMat", "slab": {"atoms": 32, "thickness_A": 14.6, "surface_cell": {"a": 4.47, "b": 7.74, "gamma": 90.0}}}, "ground_state": {"method": "r²SCAN", "program": "dft", "energy_above_hull_meV_per_atom": 35, "magnetic_order": "none"}, "notes_on_the_results": {"notes": ["Another cut of this face gives 3.34 J/m², as the mean of its two sides.", "The remaining notes are on the crystal's structure and ground state.", "Another structure of this formula, one built by analogy with a form of TiMo₃, in space group Immm, lies 12 meV per atom below the crystal."]}, "run_times": {"this_property": ["The learned potential PET-OMat, first guess at the structure, which DFT may not use (4 atoms): 12 s on 4 vCPUs (AMD EPYC).", "The learned potential PET-OMat, screening and relaxations of candidate slabs, 3 runs (at most 112 atoms): from 23 s (1 face) to 57 s (8 faces) on 16 vCPUs, summing to 1.8 min.", "r²SCAN relaxation in a fixed cell, 4 runs (cell with vacuum): from 14 s (16 atoms, 81 k-points, 5 steps) to 40 s (28 atoms, 54 k-points, 7 steps) on 16 vCPUs (AMD EPYC), summing to 1.9 min.", "r²SCAN single point, 5 runs: from 14 s (16 atoms, 169 k-points, cell with vacuum) to 34 s (28 atoms, 117 k-points, cell with vacuum) on 16 vCPUs (AMD EPYC), summing to 2.0 min.", "r²SCAN single point, 3 runs (4 atoms): from 24 s (3,042 k-points) to 50 s (3,510 k-points) on 4 vCPUs (AMD EPYC), summing to 1.7 min.", "Together these used 98 vCPU-minutes.", "These runs were for 4 cuts of its faces together."]}}